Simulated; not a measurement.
{"formula": "ScRh5Zn4", "space_group": "P4/mmm", "property": "optical response and colour of a metal", "method": {"name": "r²SCAN", "program": "dft", "known_error": "In our tests on 21 metals, its reflectance near 633 nm missed the measured one by 4 percentage points in the median, but by 19 to 28 in copper, TiN and AuAl₂, and in an earlier test by 38 in VN."}, "notes": ["The spectrum is that of independent particles, without local fields or spin–orbit coupling. The free electrons' damping isn't calculated, but taken as 0.1 eV. The transitions between bands are smeared by 0.1 eV, and their lifetimes, which would smooth peaks and dips, are left out.", "A reflectance is a flat surface's at normal incidence, and the colour is that of its mirror reflection in daylight. They and ε are means over polarisations. The film is free-standing and has that mean ε, and the sunlight is AM1.5G. The sphere is far smaller than the wavelength, and a value for a range is a mean over photon energy.", "The lowest plasmon is taken as the first energy at which ε₁ rises through zero with an ε₂ under 2, or under 5 if that zero is sharp. The strongest peak of energy loss can lie far higher. Over 8 eV ε₁ often grazes zero, so the plasmon can be many eV wide, and another zero could have counted. Its energy hasn't been tested against measurement."], "values": {"unscreened_plasma_energy_of_free_electrons_eV": 5.74, "least_unscreened_plasma_energy_over_polarisations_eV": 5.03, "polarisation_of_plasmon_and_onset": "across c", "lowest_plasmon_eV": 12.67, "interband_onset_eV": null, "reflectance_percent": {"450 nm": 47, "550 nm": 50, "633 nm": 51, "650 nm": 52}, "permittivity_at_633_nm": {"ε1": -1.8, "ε2": 14}, "interband_ε2": {"0.5 eV": 42, "0.75 eV": 35, "1 eV": 25, "1.25 eV": 17, "1.5 eV": 14, "2 eV": 14, "3 eV": 12, "5 eV": 8.6}, "plasmonic_quality_−ε1/ε2_at_633_nm": 0.12, "colour_CIELAB": {"L*": 76, "a*": -1, "b*": 3, "C*": 3}, "sunlight_absorbed_by_an_opaque_piece_percent": 39, "daylight_through_a_10_nm_film_percent": 30, "width_of_hyperbolic_range_eV": 0.0, "absorption_of_a_small_sphere_in_water_um2_per_um3": {"400 to 700 nm": 19, "700 to 1350 nm": 6.7}, "mean_interband_ε2_from_800_to_2500_nm": 26}, "structure": {"cell": {"a": 3.063, "c": 14.82}, "sites": [["Sc", "1a", 0, 0, 0], ["Rh", "1d", 0.5, 0.5, 0.5], ["Rh", "2h", 0.5, 0.5, 0.1088], ["Rh", "2h", 0.5, 0.5, 0.3038], ["Zn", "2g", 0, 0, 0.2085], ["Zn", "2g", 0, 0, 0.4024]], "relaxed_in": "r²SCAN", "starting_structure": "a calculated one from the Alexandria database"}, "ground_state": {"method": "r²SCAN", "program": "dft", "energy_above_hull_meV_per_atom": 33, "magnetic_order": "none"}, "notes_on_the_results": {"notes": ["The free electrons' plasma energy is 5.74 eV (6.1 across c and 5.0 along c). The plasmon is given for light polarised across c, where the crystal conducts best. That polarisation's ε₁ first rises through zero at 4.01 eV, but with an ε₂ of 8.4 that is too damped to count as a plasmon. The lowest zero that is sharp, or has little loss, is the plasmon at 12.67 eV.", "For light polarised across c, the ε₂ of the transitions between bands is already over 1 at 0.3 eV, the lowest energy that is looked at, so no onset is given. A clear window, in which it stays under 1 just above the plasmon, is looked for only where the plasmon lies under 5 eV.", "At 633 nm, depending on the polarisation, it reflects 52% across c and 49% along c, a contrast of 3 points.", "The absorption of a small sphere of it in water has no strong, clear peak between 0.5 and 5 eV, but rises to 48 μm² per μm³ by 5 eV. The sphere's plasmon needs ε₁ near −3.5 and a small ε₂.", "From 7.68 eV to 7.84 eV, ε₁ is negative for one polarisation and positive for another, and that is the widest of several such stretches. But to count as hyperbolic it has to be larger in size than ε₂ in both, and no such range is 0.05 eV wide. Within that stretch it comes nearest at 7.75 eV, where ε is 0.17 + 3.7i across c and −0.15 + 3.8i along c."]}, "run_times": {"this_property": ["r²SCAN single point with independent-particle optics (10 atoms, 392 k-points, 148 bands, k·p interpolation between the k-points): 2.4 min on 4 vCPUs (AMD EPYC)."]}}